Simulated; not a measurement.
{"title": "A matched pair for the selective deposition of HfO₂: HfCp(OMe)₃, with no inhibitor, on Cu(111) and on Ta₂O₅", "precursor": "HfCp(OMe)₃ [(cyclopentadienyl)trimethoxohafnium]", "series": ["Selective deposition: each precursor, with no inhibitor, on two surfaces. The first is bare Cu(111), and the second is amorphous Ta₂O₅ with 4.7 OH per nm²", "Selective deposition: HfCp(OMe)₃ [(cyclopentadienyl)trimethoxohafnium], with no inhibitor, on two surfaces. The first is bare Cu(111), and the second is each member in turn"], "method": "Plane-wave PAW DFT, on periodic slabs. Learned potentials quenched any glass and proposed the poses and paths, and r²SCAN+rVV10 refined the lowest, so it gives the structures, bond lengths and charges. The other functionals' energies are single points on those structures, with hybrids only where the slab has a gap. A lower pose or path may exist, and only a few sorts of first reaction were searched.", "known_errors": "Such calculations failed our test of whether they predict a measured selectivity. A kinetic rule, which we fixed beforehand, turned their energies into a call of growth on one surface, on the other, or with no selectivity. It was right for 22 of 50 published cases (44%), where always saying “no selectivity” is right for 25. Of the 25 selective cases it got 6 and had 3 backwards, and it called 9 of the other 25 selective. Where all the functionals agreed it was right for 19 of 38. On 24 further cases it got 11, as does that same guess. This tests the slabs, the energies and that rule together, and says nothing of any one energy's accuracy. The simpler comparisons of rates that are given here weren't tested themselves, and neither they nor the methods' agreement should be read as a forecast of whether or where a film grows. Each surface is one small, ideal patch, which is taken to stay as it is. A rate is that of the most reactive site that was found, however scarce, so a face with few such sites can seem as reactive as one with many. Steps, grain boundaries, dirt, later reactions, the precursor's decomposition in the gas and the growth of nuclei are left out, so a ratio of first steps' rates isn't a film's selectivity. This method's transition states missed our check against measurements: r²SCAN+rVV10 put 18 of 19, mostly of small molecules on silicon and metals, lower against the gas than experiments do, and was off by 0.38 eV on average (76% of their mean size, or 3.7 decades in a rate at 250 °C), and rev-vdW-DF2 by 0.30 eV (59%). A second check judged r²SCAN+rVV10's mean errors by pass marks that we fixed beforehand. Its measurements are mostly of small molecules, and its desorptions mostly of weakly bound ones, near 200 K. The 55 free-energy barriers to desorption from metals were 22% off, mostly too high, which passes, but is no better than guessing one value for all (rev-vdW-DF2 was 30% off, mostly too low, and misses). Without Au and Ag r²SCAN+rVV10's error is 32%, which would miss. The 31 on bare oxides and graphite were 18% off, which passes (rev-vdW-DF2 was 29% off, and misses). The 20 prefactors of desorption were 1.5 decades off, mostly too high, which only just passes, but is no better than guessing one value for all. The 16 free-energy barriers to a first reaction on metals were 26% off, mostly too low, which misses (rev-vdW-DF2 was 26% off, mostly too low, and misses). The 14 free-energy barriers to a layer's decomposition on metals were 51% off, mostly too high, which misses, and is no better than guessing one value for all (rev-vdW-DF2 was 50% off, and misses). The worst was four times too high, in a perfect layer that left its fragments no free site, and 3 more layers gave no value. The 10 chances that a precursor reacts at a collision were 4.2 decades off, too high in 8, which misses, and is no better than guessing one value for all (rev-vdW-DF2 was 4.0 decades off, too high in 8, and misses). About half of those references are our estimates from the dose that saturates a face, whereas the calculation is for its best site. The 12 chances that H₂ or CH₄ reacts at a collision with a metal were 1.6 decades off, too high in 12, which passes (rev-vdW-DF2 was 1.0 decades off, too high in 10, and passes). The 43 full layers' densities were 27% off, which misses. On metals the outcome was right for 42 of 43 molecules that react on heating, and 18 of 27 that leave whole, which misses. Another 5 of its slowest cases hadn't ended. No rate was checked for a precursor of Mo, Ru or Hf, on a native oxide, or for any precursor on a layer. The Ta₂O₅ slab isn't in its lowest form. The values here count from the slab as it was prepared, unless they say otherwise.", "definitions": "Energies are electronic ones, in eV, with no zero-point term. A binding energy, a top and a reaction energy count from the surface and the molecule apart, and are negative where they lie lower. A reaction's top is its highest saddle, or what stands in for one, and its products may lie higher still. Its barrier is that top above the whole molecule's bound state, as it's given. No barrier was searched between that state and the gas or a path's start, so the desorption barrier is taken as the binding's size. A reaction's values are those of the site where its path was followed, and its product may lie lower at another. A table of the fastest reaction's rates takes each method's own fastest at each temperature. A star marks what is bound to the surface, and ·H a molecule or ligand that has taken up a hydrogen.", "rates": {"about": "Rates are by transition-state theory, from each named method's energies on r²SCAN+rVV10's structures, with a value for each temperature. The spread is the range of the methods' logarithms. rev-vdW-DF2 and optB88-vdW are close kin, so their agreement shows little. Gases are ideal, with their translation, rigid rotation, symmetry number and spin. Calculated vibrations are r²SCAN+rVV10's harmonic ones, of the whole molecule and of the surface's light atoms that it engages. A small imaginary one counts as real, and any under 50 cm⁻¹ is raised to that. Estimated vibrations come from a rule of ours, which turns a gas's rigid motions into soft vibrations and is fitted to calculated ones, so their prefactors are only typical ones. On 919 calculated states, most of them outside that fit, it misses the free energy's thermal part by 12% on average (about 13-fold in a rate at 280 °C), and by far more with bulky ligands, so it's shifted to match a like calculated state where there is one. Every site is taken to cover 0.2 nm², to match the calculated one, to ignore its neighbours and to trap each molecule that strikes it while it's empty. Desorption follows from that by detailed balance. “At once” marks a constant over kT/h, about 10¹³ s⁻¹, where this theory fails and no spread is given. A reaction's rate is how fast an unreacted site is converted for good, if that were its only reaction. A product can fall back until its by-product leaves, or until a further step uses it up, which is assumed to take a second. Only the time that a site spends unreacted is counted, so a rate can exceed that step's. An H atom that splits off an arriving molecule on a metal is assumed not to return. The rate includes the wait for a molecule, so it can't exceed the collisions, and methods that all reach that limit may still differ on the barrier. Tunnelling, other conformers and a weakly bound molecule's free gliding are left out, so the spread isn't the whole error. These are single steps on an ideal face, and not rates of growth.", "celsius": [150, 250, 350], "pressures_Pa": {"precursor": 10}}, "surfaces": {"Cu(111)": {"is": "bare Cu(111)", "work_function_eV": {"r²SCAN+rVV10": 4.93}}, "Ta₂O₅": {"is": "amorphous Ta₂O₅ with 4.7 OH per nm²", "note": "This is one patch of 1.3 nm² of one glass, whose sites differ from each other and from other patches'.", "slab's_band_edges_from_the_vacuum_eV": {"r²SCAN+rVV10": {"highest_filled": -6.63, "lowest_empty": -2.87}, "HSE06-D3(BJ)": {"highest_filled": -7.41, "lowest_empty": -2.54}}}}, "precursor_on_the_clean_surfaces": {"Cu(111)": {"cell": "0.88 nm², 64 atoms before the gas, 4×4 k-points and 540 eV", "whole_molecule": {"held_by": "2 bonds between its Hf and the face's Cu and 2 bonds between its O and the face's Cu", "shortest_distances_Å": {"its Hf to the face's Cu": 2.89, "its O to the face's Cu": 2.01}, "its_most_stretched_bond": "Hf–O, by 8%", "bader_charge_of_the_bound_molecule_e": -0.11, "binding_energy_eV": {"r²SCAN+rVV10": -1.34, "rev-vdW-DF2": -0.82, "optB88-vdW": -1.05, "spread": "0.52 eV (39%)"}, "vibrations": "calculated", "desorption": {"log10_prefactor_per_second_at_250_C": 20.2, "log10_rate_constant_per_second": {"r²SCAN+rVV10": [5.1, 8.0, 10.0], "rev-vdW-DF2": [11.3, 13.0, "at once"], "optB88-vdW": [8.6, 10.8, 12.3], "spread": [6.2, 5.0, null]}}}, "fastest_reaction_by_r²SCAN+rVV10_at_250_C": {"equation": "HfCp(OMe)₃ → Hf(OMe)₃* + C₅H₅*", "doubts": ["Some of these results are doubtful; see the notes after them."], "sort": "scission of its Hf–C₅H₅ bond", "lengths_at_its_top_Å": {"Hf–C, parting": 3.68}, "bader_charge_of_the_gas's_atoms_at_its_end_e": 0.06, "barrier_eV": {"r²SCAN+rVV10": 0.76, "rev-vdW-DF2": 0.79, "optB88-vdW": 0.84, "spread": "0.08 eV (11%)"}, "top_eV": {"r²SCAN+rVV10": -0.57, "rev-vdW-DF2": -0.03, "optB88-vdW": -0.21, "spread": "0.54 eV (95%)"}, "reaction_energy_eV": {"r²SCAN+rVV10": -1.65, "rev-vdW-DF2": -1.14, "optB88-vdW": -1.29, "spread": "0.51 eV (31%)"}, "vibrations": "calculated", "log10_prefactor_per_second_at_250_C": 12.6, "notes_on_the_results": {"doubts": ["On its path the molecule comes near its periodic image, so the values include that contact."]}}, "log10_rate_of_the_fastest_reaction_per_site_per_second": {"r²SCAN+rVV10": [3.0, 1.6, -0.4], "rev-vdW-DF2": [-3.5, -3.6, -4.5], "optB88-vdW": [-1.3, -1.9, -3.3], "spread": [6.5, 5.2, 4.1]}, "other_reactions": [{"equation": "HfCp(OMe)₃ → Hf(C₅H₅)(OMe)₂* + OMe*", "doubts": ["Some of these results are doubtful; see the notes after them."], "r²SCAN+rVV10": {"top_eV": -0.75, "reaction_energy_eV": -1.08}, "notes_on_the_results": {"doubts": ["At 250 °C its product mostly falls back.", "On its path the molecule comes near its periodic image, so the values include that contact.", "Its reaction energy is that of a lower form of the product, to which no way was calculated."]}}, {"equation": "HfCp(OMe)₃ → C₈H₁₃HfO₃* + H*, by C–H scission", "doubts": ["Some of these results are doubtful; see the notes after them."], "r²SCAN+rVV10": {"top_eV": -0.17, "reaction_energy_eV": -1.22}, "notes_on_the_results": {"doubts": ["On its path the molecule comes near its periodic image, so the values include that contact.", "Its reaction energy is that of a lower form of the product, to which no way was calculated."]}}]}, "Ta₂O₅": {"cell": "1.27 nm², 102 atoms before the gas, 1×1 k-points and 540 eV", "doubts": ["Some of these results are doubtful; see the notes after them."], "whole_molecule": {"held_by": "2 bonds between its Hf and the face's O, 2 bonds between its O and the face's Ta and 1 hydrogen bond between its O and the face's H", "shortest_distances_Å": {"its Hf to the face's O": 2.19, "its O to the face's Ta": 2.13, "its O to the face's H": 1.94}, "its_most_stretched_bond": "Hf–O, by 13%", "bader_charge_of_the_bound_molecule_e": 0.15, "binding_energy_eV": {"r²SCAN+rVV10": -2.38, "rev-vdW-DF2": -1.82, "optB88-vdW": -2.19, "HSE06-D3(BJ)": -2.35, "ωB97M-V": -2.5, "spread": "0.68 eV (29%)"}, "vibrations": "calculated", "desorption": {"log10_prefactor_per_second_at_250_C": 24.5, "log10_rate_constant_per_second": {"r²SCAN+rVV10": [-2.0, 3.1, 6.5], "rev-vdW-DF2": [4.6, 8.4, 11.0], "optB88-vdW": [0.3, 4.9, 8.1], "HSE06-D3(BJ)": [-1.7, 3.3, 6.7], "ωB97M-V": [-3.5, 1.9, 5.5], "spread": [8.1, 6.5, 5.5]}}}, "fastest_reaction_by_r²SCAN+rVV10_at_250_C": {"equation": "O–H* + HfCp(OMe)₃ → O–Hf(C₅H₅)(OMe)₂* + MeOH", "sort": "exchange of its OMe with the face's O–H", "lengths_at_its_top_Å": {"O–H, parting": 1.18, "H–O, forming": 1.23, "Hf–O, forming": 2.16}, "barrier_eV": {"r²SCAN+rVV10": 0.63, "rev-vdW-DF2": 0.39, "optB88-vdW": 0.44, "HSE06-D3(BJ)": 0.62, "ωB97M-V": 0.75, "spread": "0.36 eV (57%)"}, "top_eV": {"r²SCAN+rVV10": -1.74, "rev-vdW-DF2": -1.44, "optB88-vdW": -1.75, "HSE06-D3(BJ)": -1.73, "ωB97M-V": -1.75, "spread": "0.31 eV (18%)"}, "reaction_energy_with_the_by_product_in_the_gas_eV": {"r²SCAN+rVV10": -0.97, "rev-vdW-DF2": -0.81, "optB88-vdW": -1.04, "HSE06-D3(BJ)": -1.07, "ωB97M-V": -1.07, "spread": "0.26 eV (27%)"}, "desorption_barrier_of_the_by_product_eV": {"r²SCAN+rVV10": 1.15, "rev-vdW-DF2": 0.95, "optB88-vdW": 1.07, "HSE06-D3(BJ)": 1.04, "ωB97M-V": 1.17, "spread": "0.22 eV (19%)"}, "vibrations": "calculated and estimated", "log10_prefactor_per_second_at_250_C": 14.2}, "log10_rate_of_the_fastest_reaction_per_site_per_second": {"r²SCAN+rVV10": [4.1, 4.1, 4.1], "rev-vdW-DF2": [4.1, 4.1, 3.9], "optB88-vdW": [4.1, 4.1, 4.1], "HSE06-D3(BJ)": [4.1, 4.1, 4.1], "ωB97M-V": [4.1, 4.1, 4.1], "spread": [0.0, 0.0, 0.2]}, "other_reactions": [{"equation": "HfCp(OMe)₃ → HfC₈H₁₄O₃(H)*, with what it took from the face in brackets", "no_result": "DFT followed it, but its top, its product or its rate was unsound, so its values are left out. As calculated it wasn't clearly faster than those that are given, though it might be."}, {"equation": "HfCp(OMe)₃ → Hf(C₅H₅)(OMe)₂* + OMe*", "doubts": ["Some of these results are doubtful; see the notes after them."], "r²SCAN+rVV10": {"top_eV": -1.65, "reaction_energy_eV": -2.29}, "notes_on_the_results": {"doubts": ["At 250 °C its product mostly falls back.", "Its saddle is very loose, or another motion's.", "On its path the molecule comes near its periodic image, so the values include that contact.", "Its reaction energy is that of a lower form of the product, to which no way was calculated."]}}, {"equation": "O–H* + HfCp(OMe)₃ → O–Hf(OMe)₃* + CpH", "r²SCAN+rVV10": {"top_eV": -1.25, "reaction_energy_with_the_by_product_in_the_gas_eV": -1.2}}], "notes_on_the_results": {"doubts": ["The face has rearranged under the bound molecule, in that 2 of its Ta–O bonds parted. The binding includes that, and no barrier to it was searched for."]}}}, "comparison": {"about": "These are calculated steps on ideal slabs, and no forecast of whether or where a film grows, even where the methods agree. A rule that we built on such steps called 22 of 50 published cases of selective deposition rightly (44%), where always saying “no selectivity” gets 25. What follows comes from the same states as the rates above. The precursor's uptake is how often an empty site gains it for at least a second. Where the bound molecule stays that long, every collision is assumed to count, less any that a calculated saddle before that state turns back. Otherwise it's the collisions times the chance of its likeliest reaction that leaves its central atom there. It has a range where a product can fall back or carry that atom off, or where the whole molecule, if it ignored its neighbours, would fill most sites but leaves within a second, as the further step that uses that state up takes a second or no time. Where r²SCAN+rVV10 has a by-product leave within that second, its calculated exit is the further step, and gives no range.", "log10_of_the_precursor's_uptake_on_Cu(111)_over_that_on_Ta₂O₅": {"r²SCAN+rVV10": [-1.2, "-2.5 to -1.4", "-4.4 to -2.4"], "rev-vdW-DF2": [-7.6, -7.7, "-8.4 to -6.9"], "optB88-vdW": ["-5.4 to -4.4", -6.0, "-7.3 to -5.5"], "spread": [6.4, 6.3, 4.5]}, "at_250_C": "By r²SCAN+rVV10, on Cu(111) the precursor is taken up by reacting (HfCp(OMe)₃ → Hf(OMe)₃* + C₅H₅*), at about 10^2 s⁻¹, or at about 10^3 s⁻¹ if the product of another path (HfCp(OMe)₃ → Hf(C₅H₅)(OMe)₂* + OMe*), which can fall back, is used up at once. On Ta₂O₅ the precursor is taken up by reacting (O–H* + HfCp(OMe)₃ → O–Hf(C₅H₅)(OMe)₂* + MeOH), at about 10^4 s⁻¹. Its calculated uptake is at least tenfold faster on Ta₂O₅ by all 3 methods. It's over 1 s⁻¹ on both by r²SCAN+rVV10."}, "run_times": {"about": "Measured hours of all the calculations that this pair draws on, most of which other records share. A card is a GPU.", "programs": ["dft", "dft", "PET-MAD-S 1.6.0", "dft-python", "simple-dftd3 1.7"], "r²SCAN+rVV10": {"core_hours": 1510.88}, "rev-vdW-DF2": {"core_hours": 72.24}, "optB88-vdW": {"core_hours": 60.91}, "HSE06-D3(BJ)": {"core_hours": 36.6, "card_hours": 0.01}, "ωB97M-V": {"core_hours": 185.14, "card_hours": 0.02}, "searches, and other runs": {"core_hours": 440.34, "card_hours": 0.14}}}